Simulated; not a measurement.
{"formula": "BaNd2CuO5", "space_group": "P4/mbm", "property": "magnetic ground state among collinear orders", "method": {"name": "r²SCAN+U (U = 3 eV on Cu)", "program": "our DFT code", "known_error": "It can choose the wrong order, or give one to a crystal that really has none, and on three antiferromagnets of divalent Cu in our tests, r²SCAN with a U made the strongest coupling 1.3 to 1.9 times the measured one. Its competing phases and elements may have used one too. Put on one zero, their energies agreed within 0.13 meV per atom in nine of ten, but about one magnetic run in fifty ended in another state."}, "notes": ["The moments are spins alone, and a site's is that within a sphere whose radius is about 0.4 of its atom's shortest bond.", "A label such as O2 counts that element's sites, in the structure's order.", "Nd is calculated as trivalent, with its 4f electrons held in the core, so their moment and levels are left out. Its PAW file is pslibrary's, regenerated with an added f projector that was set by agreement with VASP.", "In our tests on ten oxides and oxychlorides of divalent Cu, the gap in r²SCAN with a U missed measured ones by 0.4 eV on average, and was from 1.0 too narrow to 0.4 too wide."], "caution": "Some of these results are doubtful; see the notes after them.", "values": {"magnetic_order_without_4f_moments": "ferromagnetic", "kind_of_order_is_decided_in_this_method": false, "net_moment_without_4f_moments_μB_per_formula_unit": 1.0, "magnetisation_without_4f_moments_T": 0.089, "site_moments_without_4f_moments_μB": {"Cu": 0.63, "O2": 0.09}, "list_of_orders": [{"order": "spins opposed in all of the Cu–Cu pairs at 4.75 Å, all at 5.83 Å and none at 6.72 Å", "energy_meV_per_magnetic_atom": -0.1}, {"order": "parallel spins", "energy_meV_per_magnetic_atom": 0}, {"order": "spins opposed in half of the Cu–Cu pairs at 4.75 Å, none at 5.83 Å and half at 6.72 Å", "energy_meV_per_magnetic_atom": 0.4}, {"order": "spins opposed in half of the Cu–Cu pairs at 4.75 Å, all at 5.83 Å and all at 6.72 Å", "energy_meV_per_magnetic_atom": 0.5}]}, "structure": {"cell": {"a": 6.718, "c": 5.834}, "sites": [["Ba", "2a", 0, 0, 0], ["Nd", "4h", 0.1722, 0.6722, 0.5], ["Cu", "2d", 0, 0.5, 0], ["O", "2b", 0, 0, 0.5], ["O", "8k", 0.3608, 0.8608, 0.2416]], "relaxed_in": "r²SCAN+U (U = 3 eV on Cu)", "starting_structure": "a measured one from the Crystallography Open Database"}, "ground_state": {"method": "r²SCAN+U", "program": "our DFT code", "energy_above_hull_meV_per_atom": 0}, "notes_on_the_results": {"notes": ["By their coarse meshes of k-points, the list's energies can be several meV off.", "The magnetic order is undecided, since the lowest states are too close to rank with confidence. One of them has opposed spins and no net moment, and the values are for another.", "This is the lowest state found from nine collinear starts. The list's distances and energies, per Cu, are from rougher runs with fewer k-points, on the structure relaxed from parallel spins. With the full k-points, and relaxed only where that promised a gain, the best other state lies within 0.1 meV per Cu of it. The gap depends on the order: in r²SCAN+U and on the same k-points, another state, with opposed spins and no net moment, has a gap that is 0.14 eV wider. The list leaves out further states, from +0.5 up.", "The electrons with a U may settle in several states, and this is the lowest that a search found in this cell."]}}